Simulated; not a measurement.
{"formula": "Fe2Se3", "space_group": "C2/m", "property": "lattice thermal conductivity", "of": {"temperature_K": 300}, "method": {"name": "the phonons' Boltzmann equation with three-phonon, four-phonon and isotope scattering but none by electrons or spins, and wave-like tunnelling between branches, on forces from r²SCAN", "program": "The DFT code, phono3py 4.13 and FourPhonon 1.3, with our own scripts for the force constants", "known_error": "In our test on six metals, against the lattice's part in published calculations that have the electrons' scattering, three came within 15% and three were about 2 to 4 times too high, and four carbides and nitrides that we checked for their high values were 4 to 9 times too high."}, "notes": ["The conductivity is a mean over directions, for the perfect lattice as it is at 0 K, whether or not that survives to this temperature.", "The force constants were fitted to the forces in 142 randomly displaced supercells, without the long-range forces of Born charges, which need a gap.", "The forces are those of the ferrimagnetic state that was calculated, at 0 K. Heat that the spins carry is left out, and so is their scattering of phonons. That scattering would lower the lattice's part, above all where the spins are disordered.", "In r²SCAN the crystal has no gap, or one of under 0.1 eV. Heat that electrons carry, which is most of a good metal's, is left out, and so is their scattering of phonons. In our test, InAs, InSb and black phosphorus, whose calculated gaps are under 0.1 eV, came within 13% of their measured conductivities. Cu, TiC and θ-TaN came within 15% of the lattice's part in published calculations that have that scattering, but W was 4 times as high. Al was about 2 to 3.5 times as high as published even without it. TiN, HfN, TaC and NbC, which were checked for their high values, were 4 to 9 times as high as published lattice parts.", "The strongest bonds set the cubic forces' share, which says little of a loosely held atom.", "The carriers' medians are weighted by the heat that each mode carries, and that of the free path needn't be the product of the other two. These medians follow whichever modes still carry the heat, so more scattering can raise them.", "Branches are counted from the lowest at each wavevector.", "The phonons' mesh has 1,050 wavevectors, and a listed mode's share of the heat is that of all its equivalent wavevectors together. The modes nearest Γ also stand for the longer waves that the mesh misses, so their shares, and those of the lowest frequencies, depend on the mesh.", "Tunnelling between branches is in the conductivity, and is left out of the shares of the heat and of the medians.", "An element's sites are numbered in the order in which the structure lists them.", "The heat capacity and the diffusivity too are the vibrations' alone.", "The supercells' electrons are smeared by 0.2 eV, which weakens any anomaly that comes from the Fermi surface.", "Wavevectors q are in the reciprocal axes of the conventional cell.", "The remaining notes are on the crystal's structure and ground state.", "Without a U, r²SCAN can turn an insulating sulfide or selenide with moments into a metal, as r²SCAN did GaV₄S₈ in our tests, though most such metals had no gap in HSE06 either.", "r²SCAN can give a metal moments that are too large, or that the real one lacks, and can choose the wrong order."], "caution": "Some of these results are doubtful; see the notes after them.", "values": {"conductivity_W_per_m_K": 0.95, "conductivity_by_axis_W_per_m_K": {"a": 0.78, "b": 1.2, "c": 0.83}, "isotopically_pure_conductivity_W_per_m_K": 0.95, "conductivity_in_100_nm_grains_W_per_m_K": 0.86, "conductivity_by_axis_within_one_100_nm_grain_W_per_m_K": {"a": 0.69, "b": 1.1, "c": 0.76}, "frequency_below_which_heat_is_carried_in_100_nm_grains_cm-1": {"50%": 51, "90%": 143}, "percent_of_heat_by_the_lowest_three_branches_in_100_nm_grains": 62, "lattice_thermal_diffusivity_mm2_per_s": 0.47, "isochoric_heat_capacity_MJ_per_m3_K": 2.02, "heat_carriers": {"median_free_path_nm": 4.9, "median_speed_km_per_s": 1.8, "median_lifetime_ps": 2.7, "percent_of_heat_capacity_that_carries_half_the_heat": 1.4}, "frequency_below_which_heat_is_carried_cm-1": {"50%": 44, "90%": 135}, "percent_of_heat_by_frequency_cm-1": {"0 to 20": 17, "20 to 40": 29, "40 to 60": 17, "60 to 80": 13, "80 to 100": 8, "100 to 120": 4, "120 to 140": 3, "140 to 160": 4, "160 to 180": 3, "over 180": 2}, "percent_of_heat_by_branch": {"1": 22, "2": 23, "3": 22, "4": 3, "5": 3, "6": 2, "7 to 30": 24}, "modes_that_carry_the_most_heat": [{"branch": 3, "at": "q = (0, 1/15, 0)", "equivalent_wavevectors": 2, "frequency_cm-1": 24, "speed_km_per_s": 3.7, "lifetime_ps": 17, "percent_of_heat": 2.8}, {"branch": 1, "at": "q = (1/5, 0, 0)", "equivalent_wavevectors": 2, "frequency_cm-1": 10, "speed_km_per_s": 2.0, "lifetime_ps": 60, "percent_of_heat": 2.3}, {"branch": 3, "at": "q = (1/5, 0, 0)", "equivalent_wavevectors": 2, "frequency_cm-1": 20, "speed_km_per_s": 3.8, "lifetime_ps": 17, "percent_of_heat": 2.2}, {"branch": 3, "at": "q = (0, 0, 1/7)", "equivalent_wavevectors": 2, "frequency_cm-1": 23, "speed_km_per_s": 3.9, "lifetime_ps": 13, "percent_of_heat": 2.1}, {"branch": 3, "at": "q = (1/5, 0, −1/7)", "equivalent_wavevectors": 2, "frequency_cm-1": 25, "speed_km_per_s": 3.5, "lifetime_ps": 13, "percent_of_heat": 1.6}, {"branch": 3, "at": "q = (1/5, 1/15, 0)", "equivalent_wavevectors": 4, "frequency_cm-1": 29, "speed_km_per_s": 3.5, "lifetime_ps": 6.5, "percent_of_heat": 1.5}, {"branch": 2, "at": "q = (1/5, 1/15, −1/7)", "equivalent_wavevectors": 4, "frequency_cm-1": 19, "speed_km_per_s": 2.1, "lifetime_ps": 16, "percent_of_heat": 1.2}, {"branch": 2, "at": "q = (1/5, 1/15, 0)", "equivalent_wavevectors": 4, "frequency_cm-1": 19, "speed_km_per_s": 2.3, "lifetime_ps": 12, "percent_of_heat": 1.2}], "heat_capacity_weighted_anharmonic_linewidth_percent_of_frequency": 6.2, "cubic_forces_at_classical_thermal_displacements_percent_of_harmonic": 22, "four_phonon_percent_of_heat_carrying_phonons_scattering": 10, "tunnelling_percent_of_conductivity": 27}, "structure": {"cell": {"a": 13.252, "b": 3.621, "c": 8.485, "beta": 104.14}, "sites": [["Fe", "4i", 0.144, 0, 0.3184], ["Fe", "4i", 0.3403, 0, 0.1646], ["Se", "4i", 0.1383, 0, 0.0286], ["Se", "4i", 0.2058, 0, 0.6395], ["Se", "4i", 0.4809, 0, 0.681]], "relaxed_in": "r²SCAN", "starting_structure": "a calculated one from the Open Quantum Materials Database"}, "ground_state": {"method": "r²SCAN", "program": "dft", "energy_above_hull_meV_per_atom": 97, "magnetic_order": "ferrimagnetic"}, "notes_on_the_results": {"notes": ["The conductivity would be 9% higher without four-phonon scattering, and 1% lower in the relaxation-time approximation.", "Our own correction for the longest sound waves, which phono3py's mesh samples poorly, gives 8% of the conductivity.", "The grains' walls are taken to scatter every phonon. The conductivity in grains includes 0.26 W/(m K) of tunnelling, which was calculated again with the walls' scattering added to the modes' widths. The values by axis within one grain include tunnelling.", "Tunnelling isn't calculated again for the mean values without four-phonon scattering and with one isotope of each element, but is held at 0.26 W/(m K).", "By the fitted force constants, the lowest optical mode at Γ is 60 cm⁻¹, moving the atoms mostly along b, with 61% of its kinetic energy on Fe (53% on Fe1) and 39% on Se (38% on Se3); and the lowest mode of the waves that double the cell, at q = (0, 0, 1/2), is 36 cm⁻¹, moving the atoms mostly along b, with 52% of its kinetic energy on Se (28% on Se1 and 21% on Se3) and 48% on Fe (27% on Fe2 and 21% on Fe1). Under 40 cm⁻¹ the fit can be off by tens of cm⁻¹, and can hide a weak instability. A mode can be low because its atoms are heavy, so these shares needn't show which atom is held most loosely.", "At 300 K its phonons are strongly damped. Heat then also shifts their frequencies, which is left out, and can change the value by a third or more.", "A separate calculation of its harmonic spectrum, by frozen waves, found no imaginary mode at its own wavevectors.", "The remaining notes are on the crystal's structure and ground state.", "Its opposed Fe moments are equal, as in an antiferromagnet, and it counts as ferrimagnetic only because no symmetry relates their sites."]}, "run_times": {"this_property": ["Drawing of randomly displaced supercells: 2 s on 4 vCPUs (AMD EPYC).", "r²SCAN single point, 146 runs (spin-polarised): from 18 s (30 atoms, 3×3×3 k-mesh) to 3.4 min (50 atoms, 3×3×3 k-mesh) on 16 vCPUs, summing to 3.3 h.", "phono3py and FourPhonon, phonon Boltzmann transport with three-phonon scattering and randomly sampled four-phonon processes, after a fit of force constants to given forces (10 atoms, 1,050 three-phonon q-points): 7.0 min on 16 vCPUs (Intel Xeon).", "Together these used 55 vCPU-hours."]}}